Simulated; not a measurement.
{"material": "amorphous Ge₁O₁.₄₅N₀.₃₆ on GaN", "family": "amorphous insulators on GaN and silicon carbide", "design": {"channel": "GaN", "host": "Ge", "guest": null, "share": 0.5, "nitrogen": 0.2}, "what": "one periodic stack of amorphous Ge₁O₁.₄₅N₀.₃₆ and GaN(0001), with two interfaces", "formula": "Ga120Ge44H18N138O70", "method": "Quenched from the melt with the learned potential PET-MAD, and partly relaxed in r²SCAN with the channel's inner planes held. The barriers use this stack's line-up, HSE06 edges for the channel, and dielectric-dependent PBE0 edges for the vibrating glass. The channel is two mirrored halves, whose backs are capped with hydrogen and face each other across a gap.", "check_against_measurements": {"summary": "Barriers for holes were compared with 18 photoemission values from three groups, mostly of simple oxides on GaN. A change of insulator within one group's values was 0.63 eV off, against 1.03 eV for predicting no change, but among the metal oxides alone it was hardly better than predicting no change. Barriers for electrons failed the same check (1.6 eV off, no better than no change), and oxynitrides, the interface's own dipole and the other properties are unchecked.", "properties": {"barrier for holes": {"bar": "missed, with an error in a change of 0.63 eV, where 0.5 was allowed and predicting no change gives 1.03", "least_change_taken_as_resolved": "0.65 eV"}}, "failed": {"barrier for electrons": "an error in a change of 1.63 eV, against a bar of 0.50 and 1.60 for predicting no change"}}, "known_limit": "Against 12 measured cases on GaN and SiC, ten of this method's conduction edges were within about 0.8 eV, as often high as low. MgO's was about 3 eV too low, and that of an oxide of Al and Ti 1.5 eV too high. So a change in the barrier for electrons between insulators was no better than predicting none.", "caveats": ["By our own rule, a cell is partly crystallised if its cations' strongest Bragg peak is over half a perfect crystal's. Glassy ones have 0.15 to 0.4 of it, and some lie between.", "The hybrid's gaps of these glasses can miss those of real films by about 2 eV either way. Silica's is 9.9 eV against a measured 8.9 (Afanas'ev and Stesmans, 2000), and MgO's barriers on GaN are 2.3 eV for holes and 0.1 for electrons, against a measured 1.2 and 2.8 (Supardan and colleagues, 2019)."], "quench_ps": 13.8, "partly_crystallised": false, "strongest_bragg_peak_of_the_cations": 0.154, "barriers_ev": {"electrons": null, "holes": null}, "r2scan_gap_at_one_k_point_ev": 0.084, "largest_force_left_ev_angstrom": 0.482, "structure_from_learned_potential": {"lattice_angstrom": [[9.567, 5.524, 0.0], [-9.567, 5.524, 0.0], [0.0, 0.0, 48.963]], "sites_fractional": [["Ga", 0.0013, 0.5038, 0.5727], ["Ga", 0.1688, 0.832, 0.5707], ["Ga", 0.0041, 0.0081, 0.5703], ["Ga", 0.173, 0.337, 0.574], ["Ga", 0.3314, 0.6662, 0.5744], ["Ga", 0.3426, 0.1728, 0.5707], ["Ga", 0.5061, 0.5089, 0.5742], ["Ga", 0.6664, 0.8369, 0.5753], ["Ga", 0.4988, 0.9985, 0.5721], ["Ga", 0.6701, 0.3381, 0.5698], ["Ga", 0.8377, 0.6785, 0.5735], ["Ga", 0.8363, 0.1754, 0.5688], ["N", 0.1676, 0.6657, 0.5592], ["N", 0.3339, 0.002, 0.5593], ["N", 0.174, 0.1719, 0.5597], ["N", 0.3371, 0.5032, 0.561], ["N", 0.4987, 0.8316, 0.5607], ["N", 0.5066, 0.3423, 0.5592], ["N", 0.6711, 0.6752, 0.5603], ["N", 0.8342, 0.0049, 0.5599], ["N", 0.666, 0.1683, 0.5592], ["N", 0.8364, 0.5084, 0.5605], ["N", 0.0061, 0.8412, 0.5595], ["N", 0.007, 0.3396, 0.5599], ["Ga", 0.1675, 0.6661, 0.5195], ["Ga", 0.3333, 0.0001, 0.5193], ["Ga", 0.1678, 0.1679, 0.5195], ["Ga", 0.3342, 0.5008, 0.5206], ["Ga", 0.4998, 0.8321, 0.5205], ["Ga", 0.5009, 0.3356, 0.5192], ["Ga", 0.6671, 0.668, 0.5204], ["Ga", 0.8322, 0.999, 0.5195], ["Ga", 0.6658, 0.1661, 0.519], ["Ga", 0.8345, 0.5022, 0.5198], ["Ga", 0.0006, 0.8339, 0.5195], ["Ga", 0.0024, 0.3351, 0.5196], ["N", 0.0, 0.5, 0.5069], ["N", 0.1667, 0.8333, 0.5069], ["N", 0.0, 0.0, 0.5069], ["N", 0.1667, 0.3333, 0.5069], ["N", 0.3333, 0.6667, 0.5069], ["N", 0.3333, 0.1667, 0.5069], ["N", 0.5, 0.5, 0.5069], ["N", 0.6667, 0.8333, 0.5069], ["N", 0.5, 0.0, 0.5069], ["N", 0.6667, 0.3333, 0.5069], ["N", 0.8333, 0.6667, 0.5069], ["N", 0.8333, 0.1667, 0.5069], ["Ga", 0.0, 0.5, 0.4669], ["Ga", 0.1667, 0.8333, 0.4669], ["Ga", 0.0, 0.0, 0.4669], ["Ga", 0.1667, 0.3333, 0.4669], ["Ga", 0.3333, 0.6667, 0.4669], ["Ga", 0.3333, 0.1667, 0.4669], ["Ga", 0.5, 0.5, 0.4669], ["Ga", 0.6667, 0.8333, 0.4669], ["Ga", 0.5, 0.0, 0.4669], ["Ga", 0.6667, 0.3333, 0.4669], ["Ga", 0.8333, 0.6667, 0.4669], ["Ga", 0.8333, 0.1667, 0.4669], ["N", 0.1667, 0.6667, 0.4539], ["N", 0.3333, 1.0, 0.4539], ["N", 0.1667, 0.1667, 0.4539], ["N", 0.3333, 0.5, 0.4539], ["N", 0.5, 0.8333, 0.4539], ["N", 0.5, 0.3333, 0.4539], ["N", 0.6667, 0.6667, 0.4539], ["N", 0.8333, 1.0, 0.4539], ["N", 0.6667, 0.1667, 0.4539], ["N", 0.8333, 0.5, 0.4539], ["N", 0.0, 0.8333, 0.4539], ["N", 1.0, 0.3333, 0.4539], ["Ga", 0.1667, 0.6667, 0.4139], ["Ga", 0.3333, 1.0, 0.4139], ["Ga", 0.1667, 0.1667, 0.4139], ["Ga", 0.3333, 0.5, 0.4139], ["Ga", 0.5, 0.8333, 0.4139], ["Ga", 0.5, 0.3333, 0.4139], ["Ga", 0.6667, 0.6667, 0.4139], ["Ga", 0.8333, 1.0, 0.4139], ["Ga", 0.6667, 0.1667, 0.4139], ["Ga", 0.8333, 0.5, 0.4139], ["Ga", 0.0, 0.8333, 0.4139], ["Ga", 1.0, 0.3333, 0.4139], ["N", 0.0, 0.5, 0.4008], ["N", 0.1667, 0.8333, 0.4008], ["N", 0.0, 0.0, 0.4008], ["N", 0.1667, 0.3333, 0.4008], ["N", 0.3333, 0.6667, 0.4008], ["N", 0.3333, 0.1667, 0.4008], ["N", 0.5, 0.5, 0.4008], ["N", 0.6667, 0.8333, 0.4008], ["N", 0.5, 0.0, 0.4008], ["N", 0.6667, 0.3333, 0.4008], ["N", 0.8333, 0.6667, 0.4008], ["N", 0.8333, 0.1667, 0.4008], ["Ga", 0.0, 0.5, 0.3609], ["Ga", 0.1667, 0.8333, 0.3609], ["Ga", 0.0, 0.0, 0.3609], ["Ga", 0.1667, 0.3333, 0.3609], ["Ga", 0.3333, 0.6667, 0.3609], ["Ga", 0.3333, 0.1667, 0.3609], ["Ga", 0.5, 0.5, 0.3609], ["Ga", 0.6667, 0.8333, 0.3609], ["Ga", 0.5, 0.0, 0.3609], ["Ga", 0.6667, 0.3333, 0.3609], ["Ga", 0.8333, 0.6667, 0.3609], ["Ga", 0.8333, 0.1667, 0.3609], ["N", 0.1667, 0.6667, 0.3478], ["N", 0.3333, 1.0, 0.3478], ["N", 0.1667, 0.1667, 0.3478], ["N", 0.3333, 0.5, 0.3478], ["N", 0.5, 0.8333, 0.3478], ["N", 0.5, 0.3333, 0.3478], ["N", 0.6667, 0.6667, 0.3478], ["N", 0.8333, 1.0, 0.3478], ["N", 0.6667, 0.1667, 0.3478], ["N", 0.8333, 0.5, 0.3478], ["N", 0.0, 0.8333, 0.3478], ["N", 1.0, 0.3333, 0.3478], ["H", 0.3333, 1.0, 0.327], ["H", 0.1667, 0.1667, 0.327], ["H", 0.3333, 0.5, 0.327], ["H", 0.5, 0.8333, 0.327], ["H", 0.6667, 0.6667, 0.327], ["H", 0.6667, 0.1667, 0.327], ["H", 0.8333, 0.5, 0.327], ["H", 0.0, 0.8333, 0.327], ["H", 1.0, 0.3333, 0.327], ["Ga", 0.9975, 0.4993, 0.0038], ["Ga", 0.1598, 0.836, 0.0035], ["Ga", 0.9959, 0.9976, 0.9996], ["Ga", 0.1682, 0.3337, 0.0015], ["Ga", 0.325, 0.6699, 0.0004], ["Ga", 0.3499, 0.1692, 0.9959], ["Ga", 0.4961, 0.4904, 0.0011], ["Ga", 0.6648, 0.8361, 0.0034], ["Ga", 0.4911, 0.0099, 0.9979], ["Ga", 0.6612, 0.3256, 0.0037], ["Ga", 0.835, 0.668, 0.9957], ["Ga", 0.8345, 0.1698, 0.9995], ["N", 0.1611, 0.6669, 0.0151], ["N", 0.3268, 0.998, 0.0147], ["N", 0.1715, 0.1639, 0.0103], ["N", 0.3355, 0.506, 0.0131], ["N", 0.4974, 0.8396, 0.0111], ["N", 0.5017, 0.3308, 0.0153], ["N", 0.6648, 0.6653, 0.0102], ["N", 0.8307, 0.0028, 0.0134], ["N", 0.6666, 0.1629, 0.0133], ["N", 0.8276, 0.4987, 0.0121], ["N", 0.9883, 0.8301, 0.0138], ["N", 0.9996, 0.3322, 0.0141], ["Ga", 0.1667, 0.6672, 0.0542], ["Ga", 0.3331, 0.0007, 0.0535], ["Ga", 0.1685, 0.1653, 0.0518], ["Ga", 0.3337, 0.5011, 0.0531], ["Ga", 0.4988, 0.8349, 0.0527], ["Ga", 0.499, 0.3319, 0.0542], ["Ga", 0.6672, 0.6657, 0.0524], ["Ga", 0.8342, 0.0015, 0.0534], ["Ga", 0.6666, 0.1651, 0.0533], ["Ga", 0.8324, 0.5008, 0.0531], ["Ga", 0.9978, 0.8326, 0.0532], ["Ga", 0.9999, 0.3325, 0.0537], ["N", 0.0, 0.5, 0.0661], ["N", 0.1667, 0.8333, 0.0661], ["N", 0.0, 0.0, 0.0661], ["N", 0.1667, 0.3333, 0.0661], ["N", 0.3333, 0.6667, 0.0661], ["N", 0.3333, 0.1667, 0.0661], ["N", 0.5, 0.5, 0.0661], ["N", 0.6667, 0.8333, 0.0661], ["N", 0.5, 0.0, 0.0661], ["N", 0.6667, 0.3333, 0.0661], ["N", 0.8333, 0.6667, 0.0661], ["N", 0.8333, 0.1667, 0.0661], ["Ga", 0.0, 0.5, 0.1061], ["Ga", 0.1667, 0.8333, 0.1061], ["Ga", 0.0, 0.0, 0.1061], ["Ga", 0.1667, 0.3333, 0.1061], ["Ga", 0.3333, 0.6667, 0.1061], ["Ga", 0.3333, 0.1667, 0.1061], ["Ga", 0.5, 0.5, 0.1061], ["Ga", 0.6667, 0.8333, 0.1061], ["Ga", 0.5, 0.0, 0.1061], ["Ga", 0.6667, 0.3333, 0.1061], ["Ga", 0.8333, 0.6667, 0.1061], ["Ga", 0.8333, 0.1667, 0.1061], ["N", 0.1667, 0.6667, 0.1192], ["N", 0.3333, 1.0, 0.1192], ["N", 0.1667, 0.1667, 0.1192], ["N", 0.3333, 0.5, 0.1192], ["N", 0.5, 0.8333, 0.1192], ["N", 0.5, 0.3333, 0.1192], ["N", 0.6667, 0.6667, 0.1192], ["N", 0.8333, 1.0, 0.1192], ["N", 0.6667, 0.1667, 0.1192], ["N", 0.8333, 0.5, 0.1192], ["N", 0.0, 0.8333, 0.1192], ["N", 1.0, 0.3333, 0.1192], ["Ga", 0.1667, 0.6667, 0.1591], ["Ga", 0.3333, 1.0, 0.1591], ["Ga", 0.1667, 0.1667, 0.1591], ["Ga", 0.3333, 0.5, 0.1591], ["Ga", 0.5, 0.8333, 0.1591], ["Ga", 0.5, 0.3333, 0.1591], ["Ga", 0.6667, 0.6667, 0.1591], ["Ga", 0.8333, 1.0, 0.1591], ["Ga", 0.6667, 0.1667, 0.1591], ["Ga", 0.8333, 0.5, 0.1591], ["Ga", 0.0, 0.8333, 0.1591], ["Ga", 1.0, 0.3333, 0.1591], ["N", 0.0, 0.5, 0.1722], ["N", 0.1667, 0.8333, 0.1722], ["N", 0.0, 0.0, 0.1722], ["N", 0.1667, 0.3333, 0.1722], ["N", 0.3333, 0.6667, 0.1722], ["N", 0.3333, 0.1667, 0.1722], ["N", 0.5, 0.5, 0.1722], ["N", 0.6667, 0.8333, 0.1722], ["N", 0.5, 0.0, 0.1722], ["N", 0.6667, 0.3333, 0.1722], ["N", 0.8333, 0.6667, 0.1722], ["N", 0.8333, 0.1667, 0.1722], ["Ga", 0.0, 0.5, 0.2122], ["Ga", 0.1667, 0.8333, 0.2122], ["Ga", 0.0, 0.0, 0.2122], ["Ga", 0.1667, 0.3333, 0.2122], ["Ga", 0.3333, 0.6667, 0.2122], ["Ga", 0.3333, 0.1667, 0.2122], ["Ga", 0.5, 0.5, 0.2122], ["Ga", 0.6667, 0.8333, 0.2122], ["Ga", 0.5, 0.0, 0.2122], ["Ga", 0.6667, 0.3333, 0.2122], ["Ga", 0.8333, 0.6667, 0.2122], ["Ga", 0.8333, 0.1667, 0.2122], ["N", 0.1667, 0.6667, 0.2252], ["N", 0.3333, 1.0, 0.2252], ["N", 0.1667, 0.1667, 0.2252], ["N", 0.3333, 0.5, 0.2252], ["N", 0.5, 0.8333, 0.2252], ["N", 0.5, 0.3333, 0.2252], ["N", 0.6667, 0.6667, 0.2252], ["N", 0.8333, 1.0, 0.2252], ["N", 0.6667, 0.1667, 0.2252], ["N", 0.8333, 0.5, 0.2252], ["N", 0.0, 0.8333, 0.2252], ["N", 1.0, 0.3333, 0.2252], ["H", 0.3333, 1.0, 0.2461], ["H", 0.1667, 0.1667, 0.2461], ["H", 0.3333, 0.5, 0.2461], ["H", 0.5, 0.8333, 0.2461], ["H", 0.6667, 0.6667, 0.2461], ["H", 0.6667, 0.1667, 0.2461], ["H", 0.8333, 0.5, 0.2461], ["H", 0.0, 0.8333, 0.2461], ["H", 1.0, 0.3333, 0.2461], ["O", 0.8135, 0.605, 0.8433], ["O", 0.478, 0.7454, 0.845], ["O", 0.3462, 0.3494, 0.71], ["O", 0.9961, 0.4674, 0.7129], ["Ge", 0.9801, 0.2976, 0.7073], ["O", 0.5303, 0.8577, 0.6657], ["Ge", 0.5421, 0.9013, 0.6998], ["O", 0.4595, 0.1313, 0.6527], ["N", 0.3584, 0.6841, 0.905], ["O", 0.047, 0.6706, 0.9205], ["Ge", 0.2248, 0.0425, 0.8054], ["O", 0.7872, 0.3179, 0.661], ["Ge", 0.3481, 0.9882, 0.6317], ["O", 0.5434, 0.5528, 0.6106], ["O", 0.1324, 0.1048, 0.9289], ["O", 0.3404, 0.1191, 0.7781], ["O", 0.2977, 0.6426, 0.6119], ["O", 0.0212, 0.2016, 0.8305], ["Ge", 0.4425, 0.7487, 0.9407], ["Ge", 0.7146, 0.4114, 0.6795], ["O", 0.6411, 0.1487, 0.9199], ["O", 0.8513, 0.0465, 0.9157], ["N", 0.0834, 0.1234, 0.7559], ["N", 0.6086, 0.3366, 0.7126], ["N", 0.299, 0.7045, 0.9628], ["O", 0.516, 0.4502, 0.758], ["O", 0.8135, 0.626, 0.9586], ["O", 0.8222, 0.3911, 0.8055], ["Ge", 0.886, 0.6702, 0.9262], ["N", 0.3349, 0.139, 0.8359], ["Ge", 0.8364, 0.3438, 0.6262], ["O", 0.9151, 0.9459, 0.9654], ["Ge", 0.8527, 0.0504, 0.6215], ["N", 0.2009, 0.0104, 0.6172], ["O", 0.0463, 0.6607, 0.8136], ["Ge", 0.2785, 0.3628, 0.6777], ["O", 0.8792, 0.8269, 0.708], ["O", 0.4721, 0.003, 0.6084], ["O", 0.6033, 0.9174, 0.8853], ["O", 0.4252, 0.3711, 0.9688], ["N", 0.6945, 0.7173, 0.6597], ["Ge", 0.3426, 0.441, 0.9503], ["O", 0.2852, 0.84, 0.6519], ["O", 0.3964, 0.5189, 0.6614], ["O", 0.3948, 0.2562, 0.6087], ["O", 0.1855, 0.2006, 0.874], ["O", 0.9992, 0.0417, 0.61], ["Ge", 0.1978, 0.6827, 0.6327], ["N", 0.8612, 0.585, 0.6837], ["Ge", 0.1363, 0.6897, 0.9513], ["Ge", 0.718, 0.7729, 0.7226], ["Ge", 0.0319, 0.8474, 0.6231], ["O", 0.3902, 0.7707, 0.7157], ["O", 0.137, 0.7678, 0.708], ["Ge", 0.0343, 0.6051, 0.6907], ["O", 0.2682, 0.607, 0.8064], ["N", 0.2962, 0.907, 0.8068], ["Ge", 0.6473, 0.2781, 0.7982], ["N", 0.0895, 0.1146, 0.7338], ["Ge", 0.4225, 0.8602, 0.8905], ["O", 0.0606, 0.4156, 0.9156], ["Ge", 0.4479, 0.3301, 0.8346], ["Ge", 0.2072, 0.1802, 0.6241], ["Ge", 0.2052, 0.7183, 0.7976], ["Ge", 0.4066, 0.5999, 0.8224], ["Ge", 0.4723, 0.1068, 0.933], ["O", 0.5946, 0.0803, 0.7031], ["N", 0.4682, 0.1275, 0.9693], ["Ge", 0.6381, 0.8453, 0.7849], ["O", 0.9104, 0.8292, 0.9128], ["Ge", 0.2597, 0.2103, 0.906], ["O", 0.7737, 0.5421, 0.902], ["Ge", 0.6314, 0.5823, 0.7798], ["Ge", 0.224, 0.5025, 0.8996], ["Ge", 0.5545, 0.5545, 0.6456], ["Ge", 0.0156, 0.358, 0.95], ["Ge", 0.6424, 0.8161, 0.863], ["O", 0.2461, 0.214, 0.659], ["N", 0.5645, 0.1041, 0.8123], ["O", 0.606, 0.604, 0.7104], ["O", 0.1784, 0.4572, 0.8654], ["Ge", 0.8671, 0.5673, 0.8127], ["O", 0.4826, 0.6169, 0.95], ["O", 0.6044, 0.1921, 0.7632], ["O", 0.5133, 0.8888, 0.7748], ["N", 0.689, 0.8973, 0.6122], ["Ge", 0.2699, 0.8068, 0.7312], ["O", 0.1196, 0.755, 0.6088], ["Ge", 0.5153, 0.4324, 0.7223], ["O", 0.0441, 0.9716, 0.8107], ["O", 0.1937, 0.7235, 0.7618], ["O", 0.3918, 0.9931, 0.7412], ["N", 0.8517, 0.2061, 0.9607], ["O", 0.9747, 0.4842, 0.6111], ["O", 0.7994, 0.9888, 0.7951], ["O", 0.8485, 0.2022, 0.6101], ["O", 0.3571, 0.915, 0.8638], ["O", 0.6945, 0.7562, 0.7589], ["O", 0.0966, 0.576, 0.6597], ["O", 0.3118, 0.3994, 0.913], ["Ge", 0.5504, 0.1649, 0.7272], ["O", 0.682, 0.9053, 0.717], ["Ge", 0.9514, 0.9804, 0.9313], ["O", 0.406, 0.1928, 0.9106], ["Ge", 0.1733, 0.311, 0.8495], ["N", 0.3393, 0.4108, 0.8298], ["O", 0.5713, 0.3861, 0.8062], ["O", 0.8268, 0.0236, 0.657], ["O", 0.1233, 0.3577, 0.684], ["O", 0.5556, 0.3873, 0.8636], ["Ge", 0.7007, 0.5537, 0.8717], ["Ge", 0.6696, 0.8589, 0.6486], ["Ge", 0.8551, 0.7424, 0.6756], ["O", 0.3862, 0.9269, 0.9204], ["O", 0.1791, 0.3109, 0.6112], ["O", 0.8024, 0.6157, 0.7842], ["O", 0.0113, 0.85, 0.6585], ["O", 0.1197, 0.8201, 0.9668], ["N", 0.169, 0.3632, 0.9634], ["N", 0.593, 0.419, 0.6557], ["Ge", 0.735, 0.0765, 0.9356], ["O", 0.6762, 0.3194, 0.61], ["O", 0.8095, 0.9201, 0.8486], ["Ge", 0.4465, 0.0177, 0.7798], ["O", 0.6044, 0.906, 0.9498], ["Ge", 0.4151, 0.0266, 0.8361], ["N", 0.5673, 0.67, 0.8022], ["Ge", 0.9206, 0.0217, 0.822], ["Ge", 0.5272, 0.2783, 0.6319], ["O", 0.0118, 0.5095, 0.9647], ["O", 0.8674, 0.7365, 0.6097], ["O", 0.6345, 0.6671, 0.8765]]}, "structure_after_r2scan": {"lattice_angstrom": [[9.567, 5.524, 0.0], [-9.567, 5.524, 0.0], [0.0, 0.0, 48.963]], "sites_fractional": [["Ga", 0.9998, 0.5018, 0.5728], ["Ga", 0.1674, 0.8307, 0.5719], ["Ga", 0.0023, 0.0052, 0.5709], ["Ga", 0.1717, 0.3349, 0.5742], ["Ga", 0.3301, 0.6642, 0.5746], ["Ga", 0.3405, 0.1708, 0.571], ["Ga", 0.5046, 0.5063, 0.5745], ["Ga", 0.6642, 0.8332, 0.5758], ["Ga", 0.4972, 0.9958, 0.5724], ["Ga", 0.6682, 0.3349, 0.5697], ["Ga", 0.836, 0.6759, 0.5736], ["Ga", 0.8357, 0.1721, 0.5693], ["N", 0.1662, 0.6649, 0.5594], ["N", 0.3325, 0.0003, 0.5594], ["N", 0.172, 0.1691, 0.5596], ["N", 0.336, 0.5012, 0.5609], ["N", 0.4977, 0.8294, 0.5606], ["N", 0.5049, 0.3399, 0.5592], ["N", 0.6697, 0.6727, 0.5603], ["N", 0.8329, 0.002, 0.56], ["N", 0.6652, 0.1651, 0.5592], ["N", 0.8344, 0.5057, 0.5603], ["N", 0.0052, 0.8392, 0.5596], ["N", 0.0056, 0.3374, 0.5599], ["Ga", 0.1674, 0.6663, 0.5198], ["Ga", 0.333, 0.9998, 0.5195], ["Ga", 0.1674, 0.1674, 0.5197], ["Ga", 0.334, 0.5005, 0.5207], ["Ga", 0.4997, 0.8318, 0.5206], ["Ga", 0.5006, 0.3354, 0.5194], ["Ga", 0.6669, 0.6678, 0.5205], ["Ga", 0.8321, 0.9987, 0.5198], ["Ga", 0.6656, 0.1656, 0.5191], ["Ga", 0.8343, 0.502, 0.5199], ["Ga", 0.0007, 0.8338, 0.5197], ["Ga", 0.0022, 0.3348, 0.5197], ["N", 0.0, 0.5, 0.5069], ["N", 0.1667, 0.8333, 0.5069], ["N", 0.0, 0.0, 0.5069], ["N", 0.1667, 0.3333, 0.5069], ["N", 0.3333, 0.6667, 0.5069], ["N", 0.3333, 0.1667, 0.5069], ["N", 0.5, 0.5, 0.5069], ["N", 0.6667, 0.8333, 0.5069], ["N", 0.5, 0.0, 0.5069], ["N", 0.6667, 0.3333, 0.5069], ["N", 0.8333, 0.6667, 0.5069], ["N", 0.8333, 0.1667, 0.5069], ["Ga", 0.0, 0.5, 0.4669], ["Ga", 0.1667, 0.8333, 0.4669], ["Ga", 0.0, 0.0, 0.4669], ["Ga", 0.1667, 0.3333, 0.4669], ["Ga", 0.3333, 0.6667, 0.4669], ["Ga", 0.3333, 0.1667, 0.4669], ["Ga", 0.5, 0.5, 0.4669], ["Ga", 0.6667, 0.8333, 0.4669], ["Ga", 0.5, 0.0, 0.4669], ["Ga", 0.6667, 0.3333, 0.4669], ["Ga", 0.8333, 0.6667, 0.4669], ["Ga", 0.8333, 0.1667, 0.4669], ["N", 0.1667, 0.6667, 0.4539], ["N", 0.3333, 1.0, 0.4539], ["N", 0.1667, 0.1667, 0.4539], ["N", 0.3333, 0.5, 0.4539], ["N", 0.5, 0.8333, 0.4539], ["N", 0.5, 0.3333, 0.4539], ["N", 0.6667, 0.6667, 0.4539], ["N", 0.8333, 1.0, 0.4539], ["N", 0.6667, 0.1667, 0.4539], ["N", 0.8333, 0.5, 0.4539], ["N", 0.0, 0.8333, 0.4539], ["N", 1.0, 0.3333, 0.4539], ["Ga", 0.1667, 0.6667, 0.4139], ["Ga", 0.3333, 1.0, 0.4139], ["Ga", 0.1667, 0.1667, 0.4139], ["Ga", 0.3333, 0.5, 0.4139], ["Ga", 0.5, 0.8333, 0.4139], ["Ga", 0.5, 0.3333, 0.4139], ["Ga", 0.6667, 0.6667, 0.4139], ["Ga", 0.8333, 1.0, 0.4139], ["Ga", 0.6667, 0.1667, 0.4139], ["Ga", 0.8333, 0.5, 0.4139], ["Ga", 0.0, 0.8333, 0.4139], ["Ga", 1.0, 0.3333, 0.4139], ["N", 0.0, 0.5, 0.4008], ["N", 0.1667, 0.8333, 0.4008], ["N", 0.0, 0.0, 0.4008], ["N", 0.1667, 0.3333, 0.4008], ["N", 0.3333, 0.6667, 0.4008], ["N", 0.3333, 0.1667, 0.4008], ["N", 0.5, 0.5, 0.4008], ["N", 0.6667, 0.8333, 0.4008], ["N", 0.5, 0.0, 0.4008], ["N", 0.6667, 0.3333, 0.4008], ["N", 0.8333, 0.6667, 0.4008], ["N", 0.8333, 0.1667, 0.4008], ["Ga", 0.0, 0.5, 0.3609], ["Ga", 0.1667, 0.8333, 0.3609], ["Ga", 0.0, 0.0, 0.3609], ["Ga", 0.1667, 0.3333, 0.3609], ["Ga", 0.3333, 0.6667, 0.3609], ["Ga", 0.3333, 0.1667, 0.3609], ["Ga", 0.5, 0.5, 0.3609], ["Ga", 0.6667, 0.8333, 0.3609], ["Ga", 0.5, 0.0, 0.3609], ["Ga", 0.6667, 0.3333, 0.3609], ["Ga", 0.8333, 0.6667, 0.3609], ["Ga", 0.8333, 0.1667, 0.3609], ["N", 0.1667, 0.6667, 0.3478], ["N", 0.3333, 1.0, 0.3478], ["N", 0.1667, 0.1667, 0.3478], ["N", 0.3333, 0.5, 0.3478], ["N", 0.5, 0.8333, 0.3478], ["N", 0.5, 0.3333, 0.3478], ["N", 0.6667, 0.6667, 0.3478], ["N", 0.8333, 1.0, 0.3478], ["N", 0.6667, 0.1667, 0.3478], ["N", 0.8333, 0.5, 0.3478], ["N", 0.0, 0.8333, 0.3478], ["N", 1.0, 0.3333, 0.3478], ["H", 0.3333, 1.0, 0.327], ["H", 0.1667, 0.1667, 0.327], ["H", 0.3333, 0.5, 0.327], ["H", 0.5, 0.8333, 0.327], ["H", 0.6667, 0.6667, 0.327], ["H", 0.6667, 0.1667, 0.327], ["H", 0.8333, 0.5, 0.327], ["H", 0.0, 0.8333, 0.327], ["H", 1.0, 0.3333, 0.327], ["Ga", 0.0004, 0.5005, 0.0031], ["Ga", 0.1625, 0.8349, 0.0029], ["Ga", 0.9959, 0.995, 0.0005], ["Ga", 0.1661, 0.3294, 0.0016], ["Ga", 0.3283, 0.6682, 0.9995], ["Ga", 0.3535, 0.1685, 0.9944], ["Ga", 0.4955, 0.4902, 0.9991], ["Ga", 0.6675, 0.8471, 0.9979], ["Ga", 0.4915, 0.0041, 0.9978], ["Ga", 0.6669, 0.3283, 0.0043], ["Ga", 0.834, 0.6681, 0.9953], ["Ga", 0.8353, 0.17, 0.0006], ["N", 0.1645, 0.6664, 0.0147], ["N", 0.3273, 0.9981, 0.0148], ["N", 0.1706, 0.1612, 0.0109], ["N", 0.3351, 0.5015, 0.0126], ["N", 0.4959, 0.8364, 0.012], ["N", 0.5058, 0.333, 0.0146], ["N", 0.6641, 0.669, 0.0086], ["N", 0.8334, 0.0038, 0.0137], ["N", 0.6661, 0.1626, 0.0136], ["N", 0.8317, 0.5007, 0.0124], ["N", 0.9909, 0.827, 0.0138], ["N", 0.0011, 0.334, 0.0145], ["Ga", 0.1676, 0.6674, 0.0537], ["Ga", 0.3331, 0.0008, 0.0532], ["Ga", 0.1682, 0.1646, 0.0515], ["Ga", 0.334, 0.5009, 0.0526], ["Ga", 0.4994, 0.8344, 0.052], ["Ga", 0.499, 0.3324, 0.0536], ["Ga", 0.6668, 0.6675, 0.0509], ["Ga", 0.8332, 0.0002, 0.053], ["Ga", 0.666, 0.1646, 0.0533], ["Ga", 0.8333, 0.5015, 0.053], ["Ga", 0.9982, 0.8321, 0.053], ["Ga", 0.0001, 0.3329, 0.0537], ["N", 0.0, 0.5, 0.0661], ["N", 0.1667, 0.8333, 0.0661], ["N", 0.0, 0.0, 0.0661], ["N", 0.1667, 0.3333, 0.0661], ["N", 0.3333, 0.6667, 0.0661], ["N", 0.3333, 0.1667, 0.0661], ["N", 0.5, 0.5, 0.0661], ["N", 0.6667, 0.8333, 0.0661], ["N", 0.5, 0.0, 0.0661], ["N", 0.6667, 0.3333, 0.0661], ["N", 0.8333, 0.6667, 0.0661], ["N", 0.8333, 0.1667, 0.0661], ["Ga", 0.0, 0.5, 0.1061], ["Ga", 0.1667, 0.8333, 0.1061], ["Ga", 0.0, 0.0, 0.1061], ["Ga", 0.1667, 0.3333, 0.1061], ["Ga", 0.3333, 0.6667, 0.1061], ["Ga", 0.3333, 0.1667, 0.1061], ["Ga", 0.5, 0.5, 0.1061], ["Ga", 0.6667, 0.8333, 0.1061], ["Ga", 0.5, 0.0, 0.1061], ["Ga", 0.6667, 0.3333, 0.1061], ["Ga", 0.8333, 0.6667, 0.1061], ["Ga", 0.8333, 0.1667, 0.1061], ["N", 0.1667, 0.6667, 0.1192], ["N", 0.3333, 1.0, 0.1192], ["N", 0.1667, 0.1667, 0.1192], ["N", 0.3333, 0.5, 0.1192], ["N", 0.5, 0.8333, 0.1192], ["N", 0.5, 0.3333, 0.1192], ["N", 0.6667, 0.6667, 0.1192], ["N", 0.8333, 1.0, 0.1192], ["N", 0.6667, 0.1667, 0.1192], ["N", 0.8333, 0.5, 0.1192], ["N", 0.0, 0.8333, 0.1192], ["N", 1.0, 0.3333, 0.1192], ["Ga", 0.1667, 0.6667, 0.1591], ["Ga", 0.3333, 1.0, 0.1591], ["Ga", 0.1667, 0.1667, 0.1591], ["Ga", 0.3333, 0.5, 0.1591], ["Ga", 0.5, 0.8333, 0.1591], ["Ga", 0.5, 0.3333, 0.1591], ["Ga", 0.6667, 0.6667, 0.1591], ["Ga", 0.8333, 1.0, 0.1591], ["Ga", 0.6667, 0.1667, 0.1591], ["Ga", 0.8333, 0.5, 0.1591], ["Ga", 0.0, 0.8333, 0.1591], ["Ga", 1.0, 0.3333, 0.1591], ["N", 0.0, 0.5, 0.1722], ["N", 0.1667, 0.8333, 0.1722], ["N", 0.0, 0.0, 0.1722], ["N", 0.1667, 0.3333, 0.1722], ["N", 0.3333, 0.6667, 0.1722], ["N", 0.3333, 0.1667, 0.1722], ["N", 0.5, 0.5, 0.1722], ["N", 0.6667, 0.8333, 0.1722], ["N", 0.5, 0.0, 0.1722], ["N", 0.6667, 0.3333, 0.1722], ["N", 0.8333, 0.6667, 0.1722], ["N", 0.8333, 0.1667, 0.1722], ["Ga", 0.0, 0.5, 0.2122], ["Ga", 0.1667, 0.8333, 0.2122], ["Ga", 0.0, 0.0, 0.2122], ["Ga", 0.1667, 0.3333, 0.2122], ["Ga", 0.3333, 0.6667, 0.2122], ["Ga", 0.3333, 0.1667, 0.2122], ["Ga", 0.5, 0.5, 0.2122], ["Ga", 0.6667, 0.8333, 0.2122], ["Ga", 0.5, 0.0, 0.2122], ["Ga", 0.6667, 0.3333, 0.2122], ["Ga", 0.8333, 0.6667, 0.2122], ["Ga", 0.8333, 0.1667, 0.2122], ["N", 0.1667, 0.6667, 0.2252], ["N", 0.3333, 1.0, 0.2252], ["N", 0.1667, 0.1667, 0.2252], ["N", 0.3333, 0.5, 0.2252], ["N", 0.5, 0.8333, 0.2252], ["N", 0.5, 0.3333, 0.2252], ["N", 0.6667, 0.6667, 0.2252], ["N", 0.8333, 1.0, 0.2252], ["N", 0.6667, 0.1667, 0.2252], ["N", 0.8333, 0.5, 0.2252], ["N", 0.0, 0.8333, 0.2252], ["N", 1.0, 0.3333, 0.2252], ["H", 0.3333, 1.0, 0.2461], ["H", 0.1667, 0.1667, 0.2461], ["H", 0.3333, 0.5, 0.2461], ["H", 0.5, 0.8333, 0.2461], ["H", 0.6667, 0.6667, 0.2461], ["H", 0.6667, 0.1667, 0.2461], ["H", 0.8333, 0.5, 0.2461], ["H", 0.0, 0.8333, 0.2461], ["H", 1.0, 0.3333, 0.2461], ["O", 0.8053, 0.5608, 0.8436], ["O", 0.4824, 0.7036, 0.8428], ["O", 0.3528, 0.3289, 0.7087], ["O", 0.9465, 0.4162, 0.7073], ["Ge", 0.967, 0.2644, 0.7057], ["O", 0.513, 0.8259, 0.6657], ["Ge", 0.5121, 0.86, 0.701], ["O", 0.454, 0.1236, 0.6521], ["N", 0.3262, 0.6304, 0.9027], ["O", 0.0473, 0.6569, 0.9201], ["Ge", 0.2133, 0.9815, 0.8059], ["O", 0.7805, 0.3016, 0.6595], ["Ge", 0.3417, 0.9783, 0.6322], ["O", 0.5409, 0.5503, 0.6104], ["O", 0.1261, 0.0673, 0.9302], ["O", 0.3219, 0.0625, 0.7786], ["O", 0.2933, 0.6357, 0.6116], ["O", 0.0171, 0.1408, 0.8294], ["Ge", 0.4471, 0.7153, 0.9379], ["Ge", 0.718, 0.4013, 0.6795], ["O", 0.6254, 0.0965, 0.9217], ["O", 0.8467, 0.0262, 0.9194], ["N", 0.0868, 0.0904, 0.7562], ["N", 0.616, 0.3178, 0.7094], ["N", 0.3027, 0.6832, 0.9611], ["O", 0.5133, 0.4053, 0.7561], ["O", 0.8111, 0.6058, 0.959], ["O", 0.8049, 0.3355, 0.8078], ["Ge", 0.8819, 0.6453, 0.9264], ["N", 0.3244, 0.0823, 0.8364], ["Ge", 0.8314, 0.3342, 0.6258], ["O", 0.9139, 0.9215, 0.9672], ["Ge", 0.8464, 0.0408, 0.6225], ["N", 0.1953, 0.0013, 0.6173], ["O", 0.0347, 0.6046, 0.8149], ["Ge", 0.2783, 0.3511, 0.679], ["O", 0.8685, 0.8077, 0.7091], ["O", 0.4593, 0.982, 0.6085], ["O", 0.5957, 0.8728, 0.8846], ["O", 0.4019, 0.3326, 0.9694], ["N", 0.6941, 0.709, 0.6592], ["Ge", 0.3256, 0.4042, 0.9491], ["O", 0.276, 0.8306, 0.6527], ["O", 0.3906, 0.4996, 0.66], ["O", 0.3893, 0.2476, 0.6087], ["O", 0.1733, 0.1471, 0.8745], ["O", 0.9948, 0.037, 0.6103], ["Ge", 0.1955, 0.6735, 0.6334], ["N", 0.8672, 0.5777, 0.6796], ["Ge", 0.1488, 0.6861, 0.9499], ["Ge", 0.7046, 0.7466, 0.7241], ["Ge", 0.0276, 0.8387, 0.6244], ["O", 0.3699, 0.7057, 0.7142], ["O", 0.1256, 0.7125, 0.7131], ["Ge", 0.0254, 0.5768, 0.6904], ["O", 0.2537, 0.5468, 0.8113], ["N", 0.2856, 0.8492, 0.8072], ["Ge", 0.6334, 0.2168, 0.7984], ["N", 0.0991, 0.0852, 0.7341], ["Ge", 0.4159, 0.8168, 0.8939], ["O", 0.0344, 0.3758, 0.9145], ["Ge", 0.4377, 0.273, 0.8358], ["Ge", 0.2006, 0.1712, 0.6244], ["Ge", 0.196, 0.6589, 0.7999], ["Ge", 0.401, 0.5458, 0.824], ["Ge", 0.4597, 0.0708, 0.9332], ["O", 0.542, 0.029, 0.7023], ["N", 0.4599, 0.105, 0.9687], ["Ge", 0.629, 0.7854, 0.787], ["O", 0.8939, 0.8006, 0.9136], ["Ge", 0.2504, 0.1721, 0.9068], ["O", 0.7726, 0.5107, 0.9027], ["Ge", 0.6158, 0.5101, 0.7826], ["Ge", 0.1934, 0.4567, 0.8971], ["Ge", 0.5545, 0.5457, 0.6457], ["Ge", 0.0096, 0.3495, 0.9501], ["Ge", 0.634, 0.7676, 0.864], ["O", 0.2255, 0.1979, 0.6593], ["N", 0.5529, 0.0474, 0.8145], ["O", 0.6043, 0.5818, 0.7089], ["O", 0.1365, 0.3861, 0.8643], ["Ge", 0.8559, 0.5121, 0.8139], ["O", 0.4714, 0.5744, 0.9517], ["O", 0.5874, 0.1363, 0.7655], ["O", 0.505, 0.8289, 0.778], ["N", 0.6841, 0.89, 0.6127], ["Ge", 0.2551, 0.7271, 0.7362], ["O", 0.1147, 0.7458, 0.6096], ["Ge", 0.5251, 0.4086, 0.7205], ["O", 0.0318, 0.9077, 0.8113], ["O", 0.174, 0.621, 0.7644], ["O", 0.3576, 0.8975, 0.7472], ["N", 0.8479, 0.2085, 0.9623], ["O", 0.9677, 0.476, 0.6106], ["O", 0.7888, 0.9273, 0.7978], ["O", 0.8486, 0.1947, 0.6099], ["O", 0.349, 0.8539, 0.8642], ["O", 0.6894, 0.7157, 0.7593], ["O", 0.0995, 0.5587, 0.6594], ["O", 0.2899, 0.3566, 0.9124], ["Ge", 0.4728, 0.1221, 0.721], ["O", 0.6618, 0.8731, 0.7163], ["Ge", 0.943, 0.9522, 0.9328], ["O", 0.4046, 0.1702, 0.9116], ["Ge", 0.1599, 0.2549, 0.8498], ["N", 0.333, 0.3595, 0.8331], ["O", 0.5561, 0.3343, 0.8057], ["O", 0.8175, 0.0142, 0.6577], ["O", 0.1326, 0.3594, 0.6882], ["O", 0.5569, 0.3351, 0.8631], ["Ge", 0.6926, 0.5059, 0.8721], ["Ge", 0.661, 0.8468, 0.6496], ["Ge", 0.8513, 0.7321, 0.6765], ["O", 0.358, 0.899, 0.9181], ["O", 0.177, 0.3044, 0.6109], ["O", 0.7921, 0.5611, 0.785], ["O", 0.0049, 0.8514, 0.6591], ["O", 0.126, 0.8112, 0.9662], ["N", 0.1575, 0.3435, 0.9632], ["N", 0.5991, 0.4138, 0.654], ["Ge", 0.7374, 0.0586, 0.9413], ["O", 0.6692, 0.3037, 0.6088], ["O", 0.807, 0.8632, 0.8511], ["Ge", 0.4419, 0.9649, 0.7799], ["O", 0.641, 0.9176, 0.9641], ["Ge", 0.4044, 0.9671, 0.8373], ["N", 0.5538, 0.6059, 0.8019], ["Ge", 0.9126, 0.9596, 0.8237], ["Ge", 0.5244, 0.2712, 0.6316], ["O", 0.0167, 0.5055, 0.9643], ["O", 0.8656, 0.7345, 0.6094], ["O", 0.6142, 0.6092, 0.8757]]}, "definitions": "The barrier for holes is the channel's valence edge less the insulator's, and that for electrons is the insulator's conduction edge less the channel's. By our own rule, the glass's valence edge passes over one filled level for every 20 anions, which in oxides usually puts it 0.2 to 0.7 eV under the highest, and with nitrogen can put it further. Its conduction edge passes over up to as many empty levels that are spread over fewer than ten atoms.", "notes_on_the_results": {"why_null": "Most of this design's stacks have no gap, so charge can cross their interfaces and pin the line-up. The mean barriers are left null, as are those of each stack with no gap."}, "run_times": ["r²SCAN and HSE06 on the channel's crystal (4 atoms): 11 s on 16 vCPUs (Intel Xeon).", "melt, quench and vibrations of the glass with PET-MAD, 6 runs (118 atoms): 2,355 to 3,164 s each on 4 vCPUs (AMD EPYC, Intel Xeon).", "r²SCAN relaxation of the glass in the DFT code, 6 runs (118 atoms): 177 to 550 s each on 16 vCPUs (AMD EPYC, Intel Xeon).", "levels of the glass in the DFT code, once with HSE06 and twice with dielectric-dependent PBE0, 6 runs (118 atoms): 454 to 1,623 s each on 16 vCPUs (AMD EPYC, Intel Xeon).", "melt and quench of the insulator on the channel with PET-MAD, 10 runs (300 atoms): 573 to 1,973 s each on 16 vCPUs (AMD EPYC, Intel Xeon).", "r²SCAN relaxation of the stack in the DFT code, 10 runs (390 atoms): 451 to 2,076 s each on 16 vCPUs (AMD EPYC, Intel Xeon)."]}